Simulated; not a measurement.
{"formula": "CoInTiTe3", "space_group": "P2_1/m", "property": "magnetic ground state among collinear orders", "method": {"name": "r²SCAN+rVV10", "program": "dft", "known_error": "On insulators without a U in our tests, it told rightly whether a magnet has a net moment or is an antiferromagnet in 124 of 135, missed measured ordered moments by 0.4 μB on average, and gave an order to 9 of 22 that really have none. Its competing phases and elements may have used any of our builds. Put on one zero, their energies agreed within 0.13 meV per atom in nine of ten, but about one magnetic run in fifty ended in another state."}, "notes": ["The moments are spins alone, and a site's is that within a sphere whose radius is about 0.4 of its atom's shortest bond.", "The values with spin–orbit coupling rest on a further run, with no atom moved and the spins started along c. All the others leave it out.", "r²SCAN's large moments can open a gap in a chalcogenide or pnictide of Fe, Co or Ni that is really a metal, as FeSe is, though a real gap may also be over twice as wide.", "r²SCAN puts the magnetic metals Cr, Fe and Co too low in energy beside many of their compounds, so this crystal's energy above the hull may be too high."], "caution": "Some of these results are doubtful; see the notes after them.", "values": {"magnetic_order": "antiferromagnetic", "kind_of_order_is_decided_in_this_method": true, "net_moment_μB_per_formula_unit": 0.0, "site_moments_μB": {"Co": [1.8, -1.8]}, "with_spin_orbit": {"sizes_of_spin_moments_μB": {"Co": 1.8}}, "without_it_on_the_same_k_points": {"sizes_of_spin_moments_μB": {"Co": 1.8}}, "list_of_orders": [{"order": "parallel spins", "energy_meV_per_magnetic_atom": 0}, {"order": "spins opposed in none of the Co–Co pairs at 2.70 Å, all at 8.35 Å and all at 8.80 Å", "energy_meV_per_magnetic_atom": 2.8}, {"order": "the ground state's order (spins opposed in half of the Co–Co pairs at 2.70 Å, half at 8.35 Å and half at 8.80 Å)", "energy_meV_per_magnetic_atom": 2.8}, {"order": "spins opposed in none of the Co–Co pairs at 2.70 Å, all at 8.35 Å and none at 8.80 Å", "energy_meV_per_magnetic_atom": 2.9}, {"order": "spins opposed in all of the Co–Co pairs at 2.70 Å, all at 8.35 Å and none at 8.80 Å", "energy_meV_per_magnetic_atom": 30}]}, "structure": {"cell": {"a": 8.399, "b": 3.873, "c": 10.568, "beta": 114.22}, "sites": [["Co", "2e", 0.0244, 0.25, 0.1028], ["In", "2e", 0.4845, 0.25, 0.7814], ["Ti", "2e", 0.9637, 0.25, 0.6809], ["Te", "2e", 0.2002, 0.25, 0.9466], ["Te", "2e", 0.2804, 0.25, 0.3437], ["Te", "2e", 0.8305, 0.25, 0.3822]], "relaxed_in": "r²SCAN+rVV10", "starting_structure": "a calculated one from the Alexandria database"}, "ground_state": {"method": "r²SCAN+rVV10", "program": "dft", "energy_above_hull_meV_per_atom": 122}, "notes_on_the_results": {"notes": ["By their coarse meshes of k-points, the list's energies can be several meV off.", "Spins are opposed in half of the Co–Co pairs at 2.81 Å and in all at 3.87 Å. The spins form alternating (012) layers, 3.0 Å apart.", "This is the lowest state found from 15 collinear starts. The list's distances and energies, per Co, are from rougher runs with fewer k-points, on the structure relaxed from parallel spins. With the two compared states relaxed and with the full k-points, this state lies 18.1 meV per Co below parallel spins. The list leaves out further states, from +5.0 up.", "By our own fit to the orders' energies, the couplings compete. So a non-collinear order, which this search leaves out, may be lower.", "In its magnetic order, a distortion strains the crystal by up to 0.2% and shifts atoms by up to 0.01 Å, which is averaged out in the structure that is given.", "The ground state's band edges weren't searched for again with spin–orbit coupling, so its gap with that may be too wide."]}}